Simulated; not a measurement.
{"formula": "La4BBr5", "space_group": "C2/m", "property": "Bader charges", "method": {"name": "r²SCAN+rVV10, with Bader's analysis of the density", "program": "our DFT code", "known_error": "In our tests on over 100 crystals, our DFT code's and VASP's mean charges of an element differed by 0.01 e in the median, and by about 0.3 e at most, in perchlorates, where our DFT code's match a calculation with all the electrons."}, "notes": ["Sites are numbered by element in the order of the structure's list, and are given only where an element's atoms differ by 0.05 e or more.", "A Bader charge is not an oxidation state: in a salt it's usually smaller, and in an alloy it also counts how the atoms share the space.", "Our own script averages the atoms' charges, and gives any maximum of the density on a bond between two like atoms of a non-metal or metalloid to those atoms.", "Electrons between the atoms, as in an electride, count as an atom's unless the density has a maximum there."], "structure": {"cell": {"a": 18.627, "b": 4.163, "c": 8.479, "beta": 105.07}, "sites": [["La", "4i", 0.1497, 0, 0.0846], ["La", "4i", 0.5015, 0, 0.2192], ["B", "2a", 0, 0, 0], ["Br", "2c", 0, 0, 0.5], ["Br", "4i", 0.33, 0, 0.1715], ["Br", "4i", 0.3287, 0, 0.6468]], "relaxed_in": "r²SCAN+rVV10", "starting_structure": "a calculated one from the Open Quantum Materials Database"}, "values": {"mean_charges_e": {"La": 1.51, "B": -2.19, "Br": -0.77}, "charges_of_unlike_sites_e": {"Br1": -0.8, "Br2": -0.79, "Br3": -0.74}, "mean_basin_volumes_Å3": {"La": 24.3, "B": 25.4, "Br": 38.4}}, "ground_state": {"method": "r²SCAN+rVV10", "program": "our DFT code", "energy_above_hull_meV_per_atom": 25, "magnetic_order": "none"}, "run_times": {"this_property": ["Our DFT code, r²SCAN+rVV10 single point with Bader charges (10 atoms, 288 k-points): 26 s on 16 vCPUs (Intel Xeon)."]}}